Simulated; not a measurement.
{"formula": "MgPdGa6", "space_group": "C2/m", "property": "optical response and colour of a metal", "method": {"name": "r²SCAN", "program": "dft", "known_error": "In our tests on 21 metals, its reflectance near 633 nm missed the measured one by 4 percentage points in the median, but by 19 to 28 in copper, TiN and AuAl₂, and in an earlier test by 38 in VN."}, "notes": ["The spectrum is that of independent particles, without local fields or spin–orbit coupling. The free electrons' damping isn't calculated, but taken as 0.1 eV. The transitions between bands are smeared by 0.1 eV, and their lifetimes, which would smooth peaks and dips, are left out.", "A reflectance is a flat surface's at normal incidence, and the colour is that of its mirror reflection in daylight. They and ε are means over polarisations. The film is free-standing and has that mean ε, and the sunlight is AM1.5G. The sphere is far smaller than the wavelength, and a value for a range is a mean over photon energy.", "The lowest plasmon is taken as the first energy at which ε₁ rises through zero with an ε₂ under 2, or under 5 if that zero is sharp. The strongest peak of energy loss can lie far higher. Over 8 eV ε₁ often grazes zero, so the plasmon can be many eV wide, and another zero could have counted. Its energy hasn't been tested against measurement."], "structure": {"cell": {"a": 6.283, "b": 8.687, "c": 5.57, "beta": 110.32}, "sites": [["Mg", "2a", 0, 0, 0], ["Pd", "2c", 0, 0, 0.5], ["Ga", "4i", 0.4314, 0, 0.7378], ["Ga", "8j", 0.1578, 0.2512, 0.747]], "relaxed_in": "r²SCAN", "starting_structure": "a calculated one from the Alexandria database"}, "values": {"unscreened_plasma_energy_of_free_electrons_eV": 6.83, "least_unscreened_plasma_energy_over_polarisations_eV": 6.23, "polarisation_of_plasmon_and_onset": "in the direction in which the crystal conducts best", "lowest_plasmon_eV": 13.6, "interband_onset_eV": null, "reflectance_percent": {"450 nm": 77, "550 nm": 78, "633 nm": 78, "650 nm": 78}, "permittivity_at_633_nm": {"ε1": -27, "ε2": 31}, "interband_ε2": {"0.5 eV": 120, "0.75 eV": 90, "1 eV": 72, "1.25 eV": 55, "1.5 eV": 45, "2 eV": 29, "3 eV": 12, "5 eV": 3.8}, "plasmonic_quality_−ε1/ε2_at_633_nm": 0.86, "colour_CIELAB": {"L*": 91, "a*": 0, "b*": 0, "C*": 0}, "sunlight_absorbed_by_an_opaque_piece_percent": 21, "daylight_through_a_10_nm_film_percent": 12, "width_of_hyperbolic_range_eV": 0.0, "absorption_of_a_small_sphere_in_water_um2_per_um3": {"400 to 700 nm": 7.4, "700 to 1350 nm": 2.1}, "mean_interband_ε2_from_800_to_2500_nm": 73}, "ground_state": {"method": "r²SCAN", "program": "dft", "energy_above_hull_meV_per_atom": 100, "magnetic_order": "none"}, "notes_on_the_results": {"notes": ["The free electrons' plasma energy is 6.83 eV (7.7 at 5° from c, 6.4 nearly perpendicular to the bc plane and 6.2 along b). The plasmon is given for light polarised in the direction in which the crystal conducts best. With the transitions between bands, the lowest plasmon lies at 13.60 eV, where that polarisation's ε₁ rises through zero and ε₂, with the free electrons' part, is 0.46.", "For light polarised in the direction in which the crystal conducts best, the ε₂ of the transitions between bands is already over 1 at 0.3 eV, the lowest energy that is looked at, so no onset is given. A clear window, in which it stays under 1 just above the plasmon, is looked for only where the plasmon lies under 5 eV.", "At 633 nm, depending on the polarisation, the reflectance runs from 75 to 82%, a contrast of 7 points.", "The absorption of a small sphere of it in water has no strong, clear peak between 0.5 and 5 eV, but rises to 88 μm² per μm³ by 5 eV. The sphere's plasmon needs ε₁ near −3.5 and a small ε₂."]}, "run_times": {"this_property": ["r²SCAN single point with independent-particle optics (8 atoms, 420 k-points, 210-point k-mesh for the optics, 103 bands, k·p interpolation between the k-points): 2.0 min on 4 vCPUs (AMD EPYC)."]}}